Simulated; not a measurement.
{"formula": "Ga2SbAs", "space_group": "P-4m2", "property": "a calculation that gave no result", "of": {"calculation": "a search for hops in a learned potential", "settings": {"ion": "As", "by": "interstitial"}}, "method": {"name": "a search for hops in a learned potential, for the crystal as relaxed in r²SCAN+rVV10", "program": "UPET 0.3.1, and the DFT code"}, "notes": ["The remaining notes are on the crystal's structure and ground state.", "The ground state's two gaps alone don't show whether spin–orbit coupling has inverted the bands.", "With spin–orbit coupling a gap in r²SCAN+rVV10 is usually too narrow, unless the bands are inverted, so it needn't be nearer the real one than the gap without."], "caution": "Some of these results are doubtful; see the notes after them.", "structure": {"cell": {"a": 4.157, "c": 5.88}, "sites": [["Ga", "2g", 0, 0.5, 0.2672], ["Sb", "1a", 0, 0, 0], ["As", "1c", 0.5, 0.5, 0.5]], "relaxed_in": "r²SCAN+rVV10", "starting_structure": "an ordered model of a disordered alloy, made by putting other elements into a structure from the Materials Project or the Crystallography Open Database and relaxing it with the learned potential PET-OMat"}, "ground_state": {"method": "r²SCAN+rVV10", "program": "dft", "energy_above_hull_meV_per_atom": 35, "magnetic_order": "none"}, "notes_on_the_results": {"notes": ["No barrier is given for interstitial As, since the learned potential PET-MAD lets the extra As bond to another, as a neutral atom would and an ion wouldn't, so it may have missed the ion's own hops. So DFT had no sound path to calculate. The search ran in the learned potential PET-MAD, in a supercell of 64 atoms that repeats every 11.8 Å, with the crystal's lattice held. The interstitial and its saddles were then relaxed again in a cell of 256 atoms (20.4 Å), whose energies are given. The potential has no notion of charge. The interstitial can rest in several forms. Form A is a pair of As atoms 2.34 Å apart that share one As site. Form B, which is 0.20 eV higher, is a pair of As atoms 2.38 Å apart that share one As site. Form C, which is 0.37 eV higher, is at (0.38, 0.50, 0.20), with 1 Ga at 2.33 Å and 1 As at 2.35 Å. Form D, which is 0.50 eV higher, is at (0.23, 0.50, 0.04), with 1 Ga at 2.31 Å and 2 Sb at 2.58 Å. Energies are counted from the interstitial's lowest form. The interstitial's lowest hops are one from form A to form A, in which 2 atoms move together, by 1.58 and 1.58 Å, with its saddle at 0.23 eV; one from form A to form C, in which 2 atoms move together, by 1.52 and 1.26 Å, at 0.56 eV; one from form C to form D, of 1.82 Å along ⟨212⟩, at 0.67 eV (0.99 in the smaller cell); one from form B to form B, in which 3 atoms move together, by 1.77, 1.31 and 1.28 Å, at 0.94 eV; one from form A to form B, in which 3 atoms move together, by 1.98, 1.31 and 1.27 Å, at 0.95 eV. Of 21 candidate hops, 15 were followed to a saddle, and 7 of those proved to be several hops in a row. As the potential relaxes them, without DFT, the hops that it followed to a saddle cross the crystal along a, or along a like direction in a separate row at 0.94 eV. That figure doesn't count as a value. Every barrier, place, length and energy here, but the perfect crystal's, comes from structures that the learned potential relaxed and DFT didn't. In the supercell the potential has 0.84 eV for the saddle that limits its own easiest path, and on the same structures, with no atom moved, a second potential, PET-OMat, has 0.82 eV.", "In hindsight, the atoms don't move in step in the hop whose moves are 1.58 and 1.58 Å, though they're said to move together. At the top of its path, at least one of them has under a third of the fastest one's pace, for the length of its move.", "The remaining notes are on the crystal's structure and ground state.", "In r²SCAN+rVV10, a gap as narrow as this crystal's is often half the real one, or less."]}, "run_times": {"this_calculation": ["The learned potential PET-MAD, relaxations and nudged elastic bands for an interstitial's hops (65 atoms, at least 15 paths, minima and saddles relaxed again with 257 atoms): 27 min on 16 vCPUs (Intel Xeon)."]}}